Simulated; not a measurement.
{"formula": "Cu2TiSn", "space_group": "P6_3/mmc", "property": "optical response and colour of a metal", "method": {"name": "r²SCAN", "program": "dft", "known_error": "In our tests on 21 metals, its reflectance near 633 nm missed the measured one by 4 percentage points in the median, but by 19 to 28 in copper, TiN and AuAl₂, and in an earlier test by 38 in VN."}, "notes": ["The spectrum is that of independent particles, without local fields or spin–orbit coupling. The free electrons' damping isn't calculated, but taken as 0.1 eV. The transitions between bands are smeared by 0.1 eV, and their lifetimes, which would smooth peaks and dips, are left out.", "A reflectance is a flat surface's at normal incidence, and the colour is that of its mirror reflection in daylight. They and ε are means over polarisations. The film is free-standing and has that mean ε, and the sunlight is AM1.5G. The sphere is far smaller than the wavelength, and a value for a range is a mean over photon energy. The dip is the lowest clear local minimum from 390 to 750 nm, and its place is only rough.", "r²SCAN puts the filled d bands of Cu too high, so any transitions from them begin too low, in a true metal by some tenths of an eV.", "The lowest plasmon is taken as the first energy at which ε₁ rises through zero with an ε₂ under 2, or under 5 if that zero is sharp. The strongest peak of energy loss can lie far higher. Over 8 eV ε₁ often grazes zero, so the plasmon can be many eV wide, and another zero could have counted. Its energy hasn't been tested against measurement."], "structure": {"cell": {"a": 4.228, "c": 8.053}, "sites": [["Cu", "4f", "1/3", "2/3", 0.6018], ["Ti", "2c", "1/3", "2/3", 0.25], ["Sn", "2a", 0, 0, 0]], "relaxed_in": "r²SCAN", "starting_structure": "a calculated one from the Alexandria database"}, "values": {"unscreened_plasma_energy_of_free_electrons_eV": 2.04, "polarisation_of_plasmon_and_onset": "none, as they are those of the mean ε", "lowest_plasmon_eV": 14.46, "interband_onset_eV": null, "reflectance_percent": {"450 nm": 53, "550 nm": 52, "633 nm": 55, "650 nm": 55}, "permittivity_at_633_nm": {"ε1": 7.3, "ε2": 27}, "dip_in_reflectance": {"wavelength_nm": 390, "reflectance_percent": 45}, "interband_ε2": {"0.5 eV": 37, "0.75 eV": 27, "1 eV": 25, "1.25 eV": 23, "1.5 eV": 22, "2 eV": 26, "3 eV": 13, "5 eV": 12}, "colour_CIELAB": {"L*": 78, "a*": 2, "b*": 0, "C*": 2}, "sunlight_absorbed_by_an_opaque_piece_percent": 47, "daylight_through_a_10_nm_film_percent": 19, "width_of_hyperbolic_range_eV": 0.0, "absorption_of_a_small_sphere_in_water_um2_per_um3": {"400 to 700 nm": 12, "700 to 1350 nm": 3.7}, "mean_interband_ε2_from_800_to_2500_nm": 26}, "ground_state": {"method": "r²SCAN", "program": "dft", "energy_above_hull_meV_per_atom": 69, "magnetic_order": "none"}, "notes_on_the_results": {"notes": ["The free electrons' plasma energy is 2.04 eV (2.0 across c and 2.1 along c). The mean ε₁ first rises through zero at 0.32 eV, but with an ε₂ of 59 that is too damped to count as a plasmon. The lowest zero that is sharp, or has little loss, is the plasmon at 14.46 eV.", "Up to 8 eV, the mean ε₂ of the transitions between bands has local peaks of 29 at 1.9 eV and 20 at 3.5 eV. It is already over 1 at 0.3 eV, the lowest energy that is looked at, so no onset is given. A clear window, in which it stays under 1 just above the plasmon, is looked for only where the plasmon lies under 5 eV.", "At 633 nm, depending on the polarisation, it reflects 54% across c and 57% along c, a contrast of 2 points by the unrounded values.", "Between 0.5 and 5 eV, a small sphere of it in water absorbs with its most prominent peak at 3.04 eV, where its cross-section for each volume is 21 μm² per μm³ and ε is −3.4 + 10i for the polarisation that absorbs most. By 5 eV that cross-section has risen further, to 43. The sphere's plasmon needs ε₁ near −3.5 and a small ε₂.", "From 4.15 eV to 5.17 eV, ε₁ is negative for one polarisation and positive for another, and that is the widest of several such stretches. But to count as hyperbolic it has to be larger in size than ε₂ in both, and no such range is 0.05 eV wide. Within that stretch it comes nearest at 4.76 eV, where ε is −2.7 + 13i across c and 1.7 + 8.6i along c."]}, "run_times": {"this_property": ["r²SCAN single point with independent-particle optics (8 atoms, 600 k-points, 114 bands, k·p interpolation between the k-points): 1.8 min on 4 vCPUs (Intel Xeon)."]}}